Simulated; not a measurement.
{"formula": "GaAl7O12", "space_group": "R-3", "property": "refractive index and optical absorption", "method": {"name": "r²SCAN by independent particles, moved to HSE06's gap, without excitons, local fields, phonons or spin–orbit coupling", "program": "dft", "known_error": "In our tests on 54 crystals with direct gaps over 1.2 eV, it missed the refractive index measured below the gap by 3% on average, while Abbe numbers were about a quarter too high, and absorption near the edge was often only half the measured."}, "notes": ["The onsets share the error of HSE06's gap. In our tests on 19 crystals other than halides to which it gave over 6 eV, HSE06 missed the measured gap, mostly an edge of absorption, by 0.65 eV on average, and was usually too narrow.", "The remaining notes are on the crystal's structure and ground state.", "The gap in r²SCAN is typically 20 to 30% too narrow, by our tests."], "values": {"refractive_index_at_long_wavelengths": 1.73, "electronic_permittivity": 3.0, "refractive_index_at_589_nm": 1.75, "refractive_index_at_589_nm_by_polarisation": {"across c": 1.75, "along c": 1.74}, "birefringence_at_long_wavelengths": 0.012, "birefringence_at_589_nm": 0.013, "abbe_number": 86, "onset_of_direct_absorption_at_1_per_μm_eV": 7.44, "onset_above_band_gap_eV": 0.04, "onset_of_direct_absorption_at_10_per_μm_eV": 7.98, "direct_absorption_at_589_nm_per_μm": 0, "efficiency_of_an_ideal_solar_cell_0.5_μm_thick_by_direct_absorption_percent": 0.0}, "structure": {"cell": {"a": 9.575, "c": 13.056}, "sites": [["Ga", "6c", 0, 0, 0.1435], ["Al", "6c", 0, 0, 0.3511], ["Al", "18f", 0.0017, 0.5011, 0.1475], ["Al", "18f", 0.0024, 0.5004, 0.3514], ["O", "18f", 0.0005, 0.347, 0.7513], ["O", "18f", 0.0025, 0.1565, 0.2523], ["O", "18f", 0.0138, 0.179, 0.5833], ["O", "18f", 0.0139, 0.8276, 0.0815]], "relaxed_in": "r²SCAN", "starting_structure": "an ordered model of a disordered alloy, made by putting other elements into a structure from the Materials Project or the Crystallography Open Database and relaxing it with the learned potential PET-OMat"}, "ground_state": {"method": "r²SCAN", "program": "dft", "energy_above_hull_meV_per_atom": 8, "magnetic_order": "none"}, "notes_on_the_results": {"notes": ["Every transition is moved up by 1.04 eV, which makes the least direct gap 7.42 eV, as in HSE06. That is also its band gap, to within 0.02 eV.", "The transition across r²SCAN's least direct gap, at Γ, is allowed: its Kane energy 2|p|²/m is 4.01 eV, as a mean over polarisations (0.00 across c and 12 along c). Another strong transition lies only 0.04 eV higher, and isn't counted.", "The polarisations' onsets lie close together: their spread, from where one reaches 1 per μm to where all do, is 0.03 eV.", "Up to 14 eV, the mean ε₂, smoothed, has peaks of 1.0 at 9.4 eV and 4.6 at 13.2 eV."]}, "run_times": {"this_property": ["HSE06 single point with band energies (40 atoms, 3×3×3 k-mesh, bands at 4 k-points): 33 s on 16 vCPUs (AMD EPYC).", "r²SCAN single point with independent-particle optics, 2 runs (40 atoms, 54 k-points): 10 s (1 k-point for the optics, 67 empty bands) and 6.5 min (95 empty bands) on 16 vCPUs (AMD EPYC).", "Together these used 1.9 vCPU-hours."]}}